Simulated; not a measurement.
{"material": "amorphous Sn₄₃Ga₃₄Zn₂₃ oxide", "family": "amorphous oxide semiconductors", "design": {"base": "Sn", "second": "Zn", "second_percent": 23, "third": "Ga", "third_percent": 34, "fourth": null, "fourth_percent": 0}, "nominal_atomic_percent": {"Ga": 13.08, "O": 61.54, "Sn": 16.54, "Zn": 8.85}, "method": "One cell of this glass, which learned potentials quenched from the melt and DFT then relaxed. One cell's values scatter about the glass's. Springs kept the hot anions from pairing. So fast a quench leaves more disorder than a real glass has, and the composition may really crystallise or unmix. VASP then calculated the cells in r²SCAN+rVV10 at one k-point, without spin. A cell counts as relaxed if no force is over 0.15 eV/Å. A learned potential proposes how the ions follow a strain or a field, and directions in which it slides are pinned. That can leave one cell's modulus a fifth too high. The moduli are Voigt's averages, an upper bound. Neighbours are counted within 1.32 times the cation's usual distance to its three nearest anions, and their means are over the cations. The mean bond length averages each kind of bond's median. The formation energy is from the elements' crystals and molecules, whose runs had their own cutoff and k-meshes, with no correction. The electrons' responses are plain r²SCAN's. The spectrum is of independent electrons on a finer mesh, with the empty bands raised by HSE06's shift. Tauc's line is fitted where α is 30,000 to 200,000 per cm, and no gap is given where it ends well below the cells' lowest transitions. The index is at 633 nm, from ε∞ in a finite field, with that spectrum's dispersion.", "check_against_measurements": {"summary": "Against measurements on dense films and bulk glasses of oxides and oxynitrides, this method's mean error, and its root-mean-square error in a change, were: density 1% low and 5% (45 cases); Young's modulus 18% low and 21% (29 cases); index 1% high and 3% (34 cases); dielectric constant κ 3% low and 37% (76 cases); Tauc gap 13% low and 23% (31 cases, and 1 with no value). Over amorphous materials of all sorts, they were 1% high and 2% for 50 bond lengths, and 1% high and 13% for 53 coordination numbers. No formation energy or thermal conductivity was compared.", "properties": {"density": {"bar": "met", "least_change_taken_as_resolved": "12%"}, "Young's modulus": {"bar": "missed, with an error in a change of 21% (23% among films), against a bar of 11% and 64% for predicting no change", "least_change_taken_as_resolved": "26%"}, "refractive index": {"bar": "missed, with an error in a change of 4.1% among films, against a bar of 3.5% and 19% for predicting no change", "least_change_taken_as_resolved": "7%"}, "dielectric constant κ": {"bar": "missed, with an error in a change of 37% (45% among films), against a bar of 15% and 90% for predicting no change", "least_change_taken_as_resolved": "57%"}, "mean bond length": {"bar": "missed, with an error in a change of 2.7% among films, against a bar of 2% and 22% for predicting no change", "least_change_taken_as_resolved": "4%"}, "mean coordination number": {"bar": "missed, with an error in a change of 13% (15% among films), against a bar of 10% and 69% for predicting no change", "least_change_taken_as_resolved": "17%"}}}, "atoms_in_the_cell": {"Ga": 14, "O": 64, "Sn": 17, "Zn": 9}, "density_g_per_cm3": 6.048, "youngs_modulus_gpa": 121.249, "mean_coordination": 5.075, "mean_bond_length_angstrom": 1.998, "formation_energy_ev_per_atom": -1.796, "bulk_modulus_gpa": 116.063, "shear_modulus_gpa": 45.724, "failures": [], "structure_from_the_learned_potential": {"cubic_cell_side_angstrom": 10.826, "positions_angstrom": {"Ga": [[3.221, 4.37, 7.558], [10.19, 0.469, 8.504], [1.681, 0.932, 2.828], [0.01, 8.065, 4.954], [3.655, 5.977, 4.683], [0.142, 5.416, 0.246], [8.798, 8.701, 2.111], [5.255, 5.581, 1.924], [8.077, 9.288, 6.298], [2.412, 3.744, 2.344], [0.334, 2.944, 7.096], [0.791, 4.796, 4.801], [3.194, 4.739, 10.347], [8.538, 3.32, 8.228]], "O": [[8.579, 1.491, 8.715], [7.156, 7.834, 5.753], [10.752, 6.617, 9.708], [3.245, 1.928, 2.53], [2.73, 2.851, 10.371], [4.625, 4.347, 9.095], [4.667, 9.051, 0.875], [4.38, 3.997, 2.187], [3.844, 7.644, 6.048], [4.261, 4.887, 6.113], [9.535, 9.407, 5.251], [7.67, 4.143, 9.6], [10.514, 1.088, 6.747], [1.983, 0.352, 0.702], [10.758, 9.673, 9.207], [10.442, 3.433, 5.299], [6.64, 5.09, 0.821], [4.603, 1.649, 5.109], [7.955, 2.089, 1.071], [9.322, 5.865, 1.012], [8.459, 5.418, 4.878], [1.425, 1.41, 4.63], [1.194, 9.435, 5.039], [0.877, 2.548, 2.011], [5.152, 6.354, 3.578], [2.206, 5.318, 8.858], [10.282, 0.708, 0.337], [1.499, 7.931, 7.666], [6.472, 5.836, 7.563], [8.731, 3.98, 2.738], [4.29, 7.796, 9.124], [0.294, 6.432, 5.672], [6.476, 3.468, 4.266], [2.912, 10.475, 9.028], [10.216, 7.853, 3.146], [10.099, 4.239, 7.932], [2.842, 10.205, 2.945], [7.649, 7.39, 2.683], [10.285, 3.697, 10.767], [3.321, 10.355, 6.245], [2.51, 4.499, 4.055], [7.668, 3.304, 6.604], [0.258, 5.437, 3.104], [7.315, 0.176, 6.228], [5.635, 0.766, 2.401], [9.063, 1.447, 4.099], [0.03, 10.761, 2.852], [1.505, 4.426, 6.637], [8.508, 9.589, 8.08], [4.843, 1.089, 10.731], [0.586, 1.85, 8.861], [8.065, 10.331, 2.166], [5.421, 1.289, 7.863], [1.878, 5.045, 0.934], [9.64, 8.677, 0.471], [2.565, 7.28, 3.79], [7.252, 7.352, 9.823], [4.36, 6.075, 0.327], [5.174, 9.48, 4.415], [2.988, 2.482, 7.547], [9.483, 7.131, 7.594], [1.638, 8.138, 0.845], [7.009, 10.229, 10.182], [5.59, 9.472, 7.554]], "Sn": [[3.186, 8.898, 7.826], [9.305, 1.046, 2.125], [8.494, 3.341, 4.702], [0.853, 2.204, 10.813], [0.557, 6.154, 7.78], [3.766, 1.454, 9.106], [8.362, 4.018, 0.718], [0.586, 9.74, 0.277], [6.189, 5.579, 9.602], [7.027, 0.201, 8.391], [3.153, 9.043, 4.564], [5.082, 2.431, 3.311], [3.99, 0.016, 1.393], [9.13, 5.979, 3.06], [9.197, 8.045, 9.378], [10.636, 0.261, 4.941], [5.332, 10.811, 5.967]], "Zn": [[1.238, 7.032, 2.413], [6.28, 7.931, 3.96], [5.803, 8.734, 10.101], [8.155, 6.237, 6.564], [3.385, 7.782, 0.107], [5.99, 4.15, 6.195], [5.584, 7.502, 7.001], [2.808, 1.554, 5.877], [6.741, 0.573, 0.809]]}}, "structure_relaxed_by_dft": {"cubic_cell_side_angstrom": 10.815, "positions_angstrom": {"Ga": [[3.219, 4.36, 7.554], [10.157, 0.427, 8.485], [1.677, 0.915, 2.808], [0.012, 8.052, 4.977], [3.648, 5.961, 4.676], [0.15, 5.423, 0.246], [8.793, 8.702, 2.132], [5.262, 5.594, 1.922], [8.063, 9.297, 6.302], [2.394, 3.739, 2.333], [0.339, 2.917, 7.103], [0.789, 4.767, 4.804], [3.195, 4.732, 10.337], [8.529, 3.324, 8.218]], "O": [[8.569, 1.505, 8.721], [7.147, 7.83, 5.764], [10.736, 6.617, 9.694], [3.235, 1.933, 2.507], [2.715, 2.844, 10.361], [4.62, 4.321, 9.083], [4.659, 9.044, 0.853], [4.373, 4.007, 2.172], [3.831, 7.656, 6.068], [4.257, 4.893, 6.111], [9.517, 9.394, 5.236], [7.662, 4.147, 9.592], [10.488, 1.064, 6.734], [1.984, 0.341, 0.709], [10.789, 9.637, 9.201], [10.419, 3.408, 5.303], [6.647, 5.098, 0.824], [4.585, 1.652, 5.092], [7.957, 2.093, 1.06], [9.316, 5.867, 1.014], [8.45, 5.406, 4.877], [1.419, 1.404, 4.613], [1.203, 9.429, 5.051], [0.845, 2.532, 2.003], [5.147, 6.357, 3.582], [2.198, 5.322, 8.851], [10.266, 0.697, 0.32], [1.455, 7.911, 7.628], [6.455, 5.818, 7.561], [8.723, 3.971, 2.734], [4.272, 7.793, 9.081], [0.285, 6.404, 5.672], [6.462, 3.46, 4.26], [2.9, 10.454, 9.029], [10.214, 7.842, 3.154], [10.1, 4.243, 7.934], [2.858, 10.19, 2.949], [7.64, 7.378, 2.689], [10.278, 3.7, 10.746], [3.332, 10.353, 6.257], [2.512, 4.477, 4.052], [7.657, 3.299, 6.595], [0.264, 5.415, 3.096], [7.321, 0.213, 6.209], [5.634, 0.772, 2.403], [9.06, 1.441, 4.088], [0.029, 10.718, 2.833], [1.508, 4.4, 6.628], [8.558, 9.639, 8.076], [4.844, 1.094, 10.714], [0.577, 1.834, 8.837], [8.059, 10.339, 2.172], [5.409, 1.306, 7.856], [1.884, 5.045, 0.94], [9.629, 8.674, 0.48], [2.563, 7.274, 3.799], [7.244, 7.353, 9.79], [4.375, 6.08, 0.303], [5.175, 9.477, 4.419], [2.969, 2.47, 7.541], [9.459, 7.137, 7.584], [1.632, 8.107, 0.84], [7.015, 10.216, 10.168], [5.658, 9.484, 7.558]], "Sn": [[3.129, 8.883, 7.808], [9.311, 1.06, 2.116], [8.479, 3.329, 4.697], [0.838, 2.198, 10.785], [0.531, 6.125, 7.773], [3.756, 1.451, 9.097], [8.361, 4.021, 0.713], [0.586, 9.72, 0.287], [6.179, 5.572, 9.595], [7.02, 0.222, 8.387], [3.157, 9.038, 4.57], [5.063, 2.439, 3.299], [3.997, 0.018, 1.39], [9.128, 5.972, 3.064], [9.19, 8.048, 9.371], [10.623, 0.253, 4.929], [5.339, 0.004, 5.965]], "Zn": [[1.245, 7.021, 2.421], [6.283, 7.923, 3.976], [5.792, 8.735, 10.061], [8.136, 6.228, 6.561], [3.372, 7.778, 0.088], [5.983, 4.147, 6.185], [5.577, 7.503, 7.024], [2.792, 1.542, 5.872], [6.748, 0.568, 0.81]]}}, "run_times": ["melt and quench on the learned potential PET-MAD-S 1.6 (with VASP's single points, to correct its pressure), 6 runs (96 to 104 atoms): 2,732 to 4,824 s each on 16 vCPUs (AMD EPYC).", "r²SCAN+rVV10 relaxation in VASP, 6 runs (96 to 104 atoms): 917 to 1,580 s each on 16 vCPUs (AMD EPYC).", "r²SCAN response to a field in VASP, 4 runs (96 to 104 atoms): 2,402 to 3,878 s each on 16 vCPUs (AMD EPYC).", "r²SCAN+rVV10 force constants in VASP, 4 runs (96 to 104 atoms): 1,593 to 2,580 s each on 16 vCPUs (AMD EPYC, Intel Xeon).", "r²SCAN+rVV10 elastic constants in VASP, 6 runs (96 to 104 atoms): 2,463 to 4,288 s each on 16 vCPUs (AMD EPYC, Intel Xeon).", "HSE06 levels in VASP, 4 runs (96 to 104 atoms): 222 to 572 s each on 16 vCPUs (AMD EPYC, Intel Xeon).", "r²SCAN optical spectrum in VASP, 4 runs (96 to 104 atoms): 1,232 to 3,181 s each on 16 vCPUs (AMD EPYC, Intel Xeon)."]}